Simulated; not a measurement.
{"formula": "CH3CsN2O", "space_group": "P2_12_12_1", "property": "phonon spectrum", "method": {"name": "harmonic phonons by finite displacements in r²SCAN+rVV10", "program": "The DFT code for the forces and phonopy 4.13 for the dynamical matrices, with our own scripts for the force constants, their interpolation and the sums", "known_error": "In our tests of r²SCAN on insulators without moments, the highest optical frequency at Γ, without any longitudinal shift, was typically 1.3% from the measured one (91 crystals) and the entropy at 298 K 1.2% (62), with nine in ten within about 6 and 4%, but one soft polar mode was 30% too low. Those tests had phonopy's usual interpolation, and not this one, which hasn't been tested against measurement. It's least sure for the softest sound waves, which it can make too stiff or too soft, and so for the displacements, above all in layers, chains or molecules."}, "notes": ["The force constants are from frozen waves at 8 distinct wavevectors, on a superlattice that is at least 12 Å across.", "The LO–TO splitting is from Born charges and ε∞ found by perturbation theory with r²SCAN.", "The sums over the modes are given whether or not the crystal survives to each temperature, and leave out anharmonicity and thermal expansion.", "An instability between the calculated wavevectors could be missed, as could a weak one to a uniform strain.", "The Debye temperature is that of a Debye spectrum with the same mean frequency, and can lie far from the usual one, which rests on the sound waves.", "Wavevectors q are in the reciprocal axes of the conventional cell.", "The remaining notes are on the crystal's structure and ground state.", "The gap in r²SCAN+rVV10 is typically 20 to 30% too narrow, by our tests."], "values": {"has_imaginary_modes": false, "highest_frequency_cm-1": 3438, "optical_frequencies_at_gamma_cm-1": [39, 47, 50, 50, 59, 59, 59, 66, 71, 93, 94, 99, 104, 105, 105, 110, 111, 129, 136, 138, 144, 148, 165, 166, 170, 174, 181, 198, 210, 215, 218, 218, 225, 573, 577, 583, 591, 621, 622, 634, 644, 689, 716, 719, 750, 765, 779, 786, 791, 796, 812, 813, 826, 870, 876, 905, 908, 1000, 1004, 1010, 1013, 1183, 1186, 1195, 1195, 1243, 1251, 1254, 1262, 1407, 1425, 1438, 1460, 1571, 1581, 1583, 1585, 1660, 1661, 1666, 1667, 3208, 3213, 3214, 3242, 3325, 3327, 3350, 3360, 3435, 3435, 3437, 3438], "frequencies_at_zone_boundary_cm-1": {"q = (0, 0, 1/2)": [31, 31, 34, 34, 44, 44, 55, 55, 62, 62, 67, 67, 93, 93, 100, 100, 107, 107, 121, 121, 126, 126, 147, 147, 163, 163, 169, 169, 182, 182, 197, 197, 218, 218, 225, 225, 575, 575, 588, 588, 622, 622, 640, 640, 702, 702, 740, 740, 777, 777, 788, 788, 805, 805, 822, 822, 872, 872, 907, 907, 1005, 1005, 1008, 1008, 1190, 1190, 1192, 1192, 1246, 1246, 1257, 1257, 1417, 1417, 1465, 1465, 1581, 1581, 1585, 1585, 1662, 1662, 1667, 1667, 3209, 3209, 3233, 3233, 3326, 3326, 3363, 3363, 3435, 3435, 3438, 3438], "q = (1/2, 0, 1/2)": [32, 32, 36, 36, 51, 51, 58, 58, 64, 64, 68, 68, 99, 99, 101, 101, 110, 110, 114, 114, 124, 124, 137, 137, 166, 166, 168, 168, 182, 182, 196, 196, 216, 216, 226, 226, 581, 581, 582, 582, 628, 628, 633, 633, 705, 705, 737, 737, 777, 777, 779, 779, 809, 809, 811, 811, 884, 884, 901, 901, 1006, 1006, 1007, 1007, 1191, 1191, 1192, 1192, 1254, 1254, 1255, 1255, 1429, 1429, 1438, 1438, 1585, 1585, 1589, 1589, 1665, 1665, 1665, 1665, 3213, 3213, 3234, 3234, 3326, 3326, 3357, 3357, 3436, 3436, 3437, 3437], "q = (0, 1/2, 0)": [33, 33, 38, 38, 51, 51, 52, 52, 59, 59, 73, 73, 95, 95, 102, 102, 108, 108, 110, 110, 130, 130, 148, 148, 150, 150, 169, 169, 179, 179, 209, 209, 219, 219, 228, 228, 575, 575, 588, 588, 622, 622, 639, 639, 708, 708, 730, 730, 780, 780, 788, 788, 799, 799, 824, 824, 872, 872, 906, 906, 1002, 1002, 1011, 1011, 1185, 1185, 1196, 1196, 1246, 1246, 1263, 1263, 1414, 1414, 1452, 1452, 1580, 1580, 1597, 1597, 1660, 1660, 1668, 1668, 3209, 3209, 3228, 3228, 3339, 3339, 3350, 3350, 3435, 3435, 3438, 3438], "q = (1/2, 0, 0)": [34, 34, 41, 41, 49, 49, 56, 56, 63, 63, 66, 66, 99, 99, 103, 103, 105, 105, 118, 118, 124, 124, 133, 133, 158, 158, 170, 170, 187, 187, 207, 207, 215, 215, 223, 223, 577, 577, 584, 584, 627, 627, 634, 634, 700, 700, 742, 742, 775, 775, 783, 783, 798, 798, 819, 819, 884, 884, 901, 901, 1002, 1002, 1011, 1011, 1185, 1185, 1196, 1196, 1254, 1254, 1259, 1259, 1421, 1421, 1442, 1442, 1580, 1580, 1594, 1594, 1664, 1664, 1667, 1667, 3212, 3212, 3234, 3234, 3326, 3326, 3356, 3356, 3436, 3436, 3437, 3437], "q = (0, 1/2, 1/2)": [34, 34, 41, 41, 46, 46, 49, 49, 58, 58, 78, 78, 89, 89, 104, 104, 105, 105, 117, 117, 126, 126, 144, 144, 158, 158, 170, 170, 184, 184, 200, 200, 218, 218, 225, 225, 575, 575, 587, 587, 623, 623, 641, 641, 714, 714, 725, 725, 777, 777, 788, 788, 806, 806, 822, 822, 872, 872, 905, 905, 1004, 1004, 1008, 1008, 1191, 1191, 1192, 1192, 1246, 1246, 1260, 1260, 1418, 1418, 1453, 1453, 1588, 1588, 1588, 1588, 1664, 1664, 1665, 1665, 3212, 3212, 3228, 3228, 3339, 3339, 3349, 3349, 3435, 3435, 3438, 3438], "q = (1/2, 1/2, 1/2)": [39, 39, 39, 39, 53, 53, 53, 53, 69, 69, 69, 69, 99, 99, 99, 99, 111, 111, 111, 111, 125, 125, 125, 125, 173, 173, 173, 173, 193, 193, 193, 193, 217, 217, 217, 217, 581, 581, 581, 581, 631, 631, 631, 631, 722, 722, 722, 722, 778, 778, 778, 778, 810, 810, 810, 810, 891, 891, 891, 891, 1007, 1007, 1007, 1007, 1192, 1192, 1192, 1192, 1255, 1255, 1255, 1255, 1433, 1433, 1433, 1433, 1591, 1591, 1591, 1591, 1665, 1665, 1665, 1665, 3221, 3221, 3221, 3221, 3342, 3342, 3342, 3342, 3437, 3437, 3437, 3437], "q = (1/2, 1/2, 0)": [42, 42, 43, 43, 52, 52, 55, 55, 62, 62, 79, 79, 94, 94, 102, 102, 105, 105, 114, 114, 117, 117, 138, 138, 156, 156, 175, 175, 184, 184, 210, 210, 216, 216, 220, 220, 577, 577, 584, 584, 628, 628, 633, 633, 706, 706, 738, 738, 775, 775, 781, 781, 799, 799, 818, 818, 891, 891, 892, 892, 1002, 1002, 1011, 1011, 1185, 1185, 1196, 1196, 1254, 1254, 1257, 1257, 1421, 1421, 1441, 1441, 1583, 1583, 1600, 1600, 1664, 1664, 1667, 1667, 3215, 3215, 3226, 3226, 3341, 3341, 3344, 3344, 3436, 3436, 3437, 3437]}, "dispersion_cm-1": {"(ζ, 0, 0)": {"ζ = 0": [0, 0, 0, 39, 47, 50, 50, 59, 59, 60, 66, 72, 93, 99, 103, 104, 105, "…", 3365, 3435, 3437, 3437, 3438], "ζ = 1/4*": [20, 25, 35, 42, 45, 51, 52, 57, 57, 64, 65, 69, 98, 100, 102, "…", 3362, 3435, 3437, 3437, 3438], "ζ = 1/2": [34, 34, 41, 41, 49, 49, 56, 56, 63, 63, 67, 67, 99, 99, 103, 103, 105, 105, 118, 118, 124, 124, 133, 133, 158, 158, 170, 170, 187, 187, "…", 3234, 3234, 3326, 3326, 3356, 3356, 3436, 3436, 3437, 3437]}, "(0, ζ, 0)": {"ζ = 0": [0, 0, 0, 39, 47, 50, 50, 59, 59, 59, 66, 71, 93, 94, 99, 105, 105, 109, "…", 3360, 3435, 3435, 3438, 3438], "ζ = 1/4*": [18, 22, 36, 42, 48, 50, 51, 55, 56, 59, 65, 76, 93, 95, 100, "…", 3347, 3357, 3435, 3435, 3438, 3438], "ζ = 1/2": [33, 33, 38, 38, 51, 51, 52, 52, 59, 59, 73, 73, 95, 95, 102, 102, 108, 108, 110, 110, 130, 130, 148, 148, 150, 150, 169, 169, 179, 179, "…", 3228, 3228, 3339, 3339, 3350, 3350, 3435, 3435, 3438, 3438]}, "(0, 0, ζ)": {"ζ = 0": [0, 0, 0, 39, 47, 50, 52, 59, 59, 60, 66, 71, 93, 94, 99, 104, 105, "…", 3366, 3435, 3435, 3437, 3438], "ζ = 1/4*": [18, 19, 24, 39, 44, 49, 55, 58, 58, 60, 66, 70, 93, 94, 99, "…", 3365, 3435, 3435, 3437, 3438], "ζ = 1/2": [31, 31, 34, 34, 44, 44, 55, 55, 62, 62, 67, 67, 93, 93, 100, 100, 107, 107, 121, 121, 126, 126, 147, 147, 163, 163, 169, 169, 182, 182, "…", 3233, 3233, 3326, 3326, 3363, 3363, 3435, 3435, 3438, 3438]}}, "density_of_states": {"bin_width_cm-1": 200, "percent_of_modes": [32, 6, 4, 13, 8, 8, 4, 8, 4, 0, 0, 0, 0, 0, 0, 0, 8, 4]}, "mean_frequency_cm-1": 984, "mean_frequency_by_element_cm-1": {"Cs": 61, "C": 967, "O": 462, "N": 591, "H": 1735}, "debye_temperature_of_the_mean_frequency_K": 1889, "widest_gap_cm-1": 1537, "branch_groups": [{"branches": 12, "range_cm-1": [0, 79], "kinetic_energy_percent": {"Cs": 87}}, {"branches": 24, "range_cm-1": [89, 229], "kinetic_energy_percent": {"N": 52, "O": 27}}, {"branches": 4, "range_cm-1": [573, 591], "kinetic_energy_percent": {"N": 44, "H": 24, "O": 23}}, {"branches": 4, "range_cm-1": [621, 646], "kinetic_energy_percent": {"N": 49, "O": 31, "H": 13}}, {"branches": 4, "range_cm-1": [689, 756], "kinetic_energy_percent": {"H": 83}}, {"branches": 8, "range_cm-1": [765, 826], "kinetic_energy_percent": {"H": 52, "C": 37}}, {"branches": 4, "range_cm-1": [869, 912], "kinetic_energy_percent": {"H": 93}}, {"branches": 4, "range_cm-1": [1000, 1013], "kinetic_energy_percent": {"N": 64, "O": 24}}, {"branches": 4, "range_cm-1": [1183, 1197], "kinetic_energy_percent": {"H": 76, "N": 16}}, {"branches": 4, "range_cm-1": [1243, 1263], "kinetic_energy_percent": {"H": 58, "O": 19, "C": 16}}, {"branches": 4, "range_cm-1": [1407, 1470], "kinetic_energy_percent": {"C": 50, "N": 24, "H": 24}}, {"branches": 4, "range_cm-1": [1571, 1608], "kinetic_energy_percent": {"C": 61, "H": 21, "O": 11}}, {"branches": 4, "range_cm-1": [1660, 1670], "kinetic_energy_percent": {"H": 86, "N": 10}}, {"branches": 4, "range_cm-1": [3207, 3242], "kinetic_energy_percent": {"H": 96}}, {"branches": 4, "range_cm-1": [3325, 3366], "kinetic_energy_percent": {"H": 90, "N": 10}}, {"branches": 4, "range_cm-1": [3435, 3438], "kinetic_energy_percent": {"H": 94}}], "zero_point_energy_meV_per_atom": 183.1, "vibrational_free_energy_meV_per_atom": {"50 K": 183, "100 K": 180, "200 K": 169, "298 K": 154, "600 K": 84, "1000 K": -50}, "vibrational_entropy_J_per_K_mol_atoms": {"50 K": 3.0, "100 K": 7.0, "200 K": 12.9, "298 K": 17.2, "600 K": 27.3, "1000 K": 36.8}, "isochoric_heat_capacity_J_per_K_mol_atoms": {"50 K": 4.4, "100 K": 7.2, "200 K": 9.7, "298 K": 12.0, "600 K": 17.0, "1000 K": 20.2}, "isochoric_specific_heat_at_298_K_J_per_g_K": 0.499, "mean_on_site_force_constant_N_per_m": {"Cs": 39, "C": 863, "O": 379, "N": 675, "H": 253}, "rms_displacement_along_one_axis_at_298_K_Å": {"Cs": 0.161, "C": 0.135, "O": 0.165, "N": 0.163, "H": 0.192}, "rms_displacement_along_one_axis_at_0_K_Å": {"Cs": 0.05, "C": 0.061, "O": 0.075, "N": 0.077, "H": 0.133}, "rms_displacement_by_axis_at_298_K_Å": {"Cs": {"a": 0.162, "b": 0.153, "c": 0.166}, "C": {"a": 0.128, "b": 0.138, "c": 0.139}, "O": {"a": 0.152, "b": 0.162, "c": 0.18}, "N": {"a": 0.157, "b": 0.182, "c": 0.148}, "H": {"a": 0.183, "b": 0.207, "c": 0.186}}}, "structure": {"cell": {"a": 6.37, "b": 7.179, "c": 8.81}, "sites": [["Cs", "4a", 0.1526, 0.0761, 0.1279], ["C", "4a", 0.1911, 0.5842, 0.0489], ["O", "4a", 0.0406, 0.4682, 0.0627], ["N", "4a", 0.1762, 0.393, 0.6719], ["N", "4a", 0.2179, 0.6859, 0.9238], ["H", "4a", 0.0402, 0.3198, 0.6544], ["H", "4a", 0.1555, 0.229, 0.439], ["H", "4a", 0.181, 0.4929, 0.7549]], "relaxed_in": "r²SCAN+rVV10", "starting_structure": "a calculated one from the Materials Project"}, "ground_state": {"method": "r²SCAN+rVV10", "program": "dft", "energy_above_hull_meV_per_atom": 4, "magnetic_order": "none"}, "notes_on_the_results": {"notes": ["For the interpolation, each force constant, apart from the dipoles' part, which is summed by Ewald's method, is shared among its pair's periodic images, with weights that fall as the seventh power of their distance, and the shares are then adjusted to meet Born and Huang's conditions of rotational invariance and zero stress. That leaves the modes at the superlattice's own wavevectors as they were calculated.", "The optical frequencies at Γ are without the shift of the longitudinal modes, which takes none above the highest.", "The zone's boundary is listed only where a wave doubles the cell. The softest mode there has 79% of its kinetic energy on Cs. Cs moves furthest.", "The dispersion's lines are in the reciprocal axes of the conventional cell, and run from Γ up to the wave that doubles the primitive cell. A point with * is interpolated, which is least sure for the lowest branches, and can make a real mode imaginary, or an imaginary one real. At ζ = 0 the longitudinal modes have their shift for that direction. Only the lowest and the highest modes are listed, and … stands for the rest."]}, "run_times": {"this_property": ["r²SCAN+rVV10 single point (32 atoms, 32 k-points): 28 s on 4 vCPUs (AMD EPYC).", "r²SCAN+rVV10 single point, 217 runs: from 6 s (32 atoms, 32 k-points) to 23 s (64 atoms, 16 k-points) on 16 vCPUs (AMD EPYC), summing to 55 min.", "r²SCAN DFPT permittivity and Born charges with their ground state (32 atoms, 24 k-points, further k-points of its own for the field's response): 17 s on 16 vCPUs (AMD EPYC).", "phonopy, phonon spectrum and thermal properties from given force constants (32 atoms): 7 s on 4 vCPUs (AMD EPYC).", "phonopy, phonon spectrum and thermal properties from given force constants (32 atoms): 70 s on 1 vCPU (Intel Xeon).", "phonopy, phonon density of states from given force constants (32 atoms): 15 s on 1 vCPU (Intel Xeon).", "phonopy, phonon dispersion from given force constants (32 atoms): 2 s on 1 vCPU (Intel Xeon).", "Together these used 15 vCPU-hours."]}}